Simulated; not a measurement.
{"material": "amorphous SiO₂/largely crystalline HfO₂ with an oxide layer of 75% Te and 25% Zr", "family": "dipole layers between amorphous silica and largely crystalline hafnia", "design": {"dopant": "Te", "codopant": "Zr", "share": 25}, "added_cations_1e14_per_cm2": {"Te": 5.44, "Zr": 1.81}, "method": "Learned potentials made this structure. NEP89 quenched the two films, and PET-MAD relaxed them, and then, with every mass set to 25 u, melted the middle of the stack at 5000 K, held it at 3200 K for 4.5 ps, cooled it to 1400 K in 9 ps and then to 100 K, and relaxed it. r²SCAN at 500 eV (PAW, Γ point, dipole correction) then relaxed it for up to 12 steps, towards 0.12 eV/Å. Atoms tagged 0 stayed where the potentials put them, and those tagged 2 moved as one body. The undoped stacks' and crystalline oxides' values were calculated beforehand in the DFT code, with the same PAW files. A threshold shift is the vacuum step of a blank, which is the same stack with a layer of HfO₂, less this stack's.", "check_against_measurements": "This method missed its check: for six elements, differences between mean shifts were 0.32 V off, where 0.25 was allowed and predicting no change gives 0.44. That supports a large change's direction, and not its size. The other quantities are unchecked. No measured shift was compared for Te. No measured shift was compared for Zr.", "limits": "There is no silicon channel, gate metal or fixed charge, and the layer was put at the interface by hand. The potentials have no explicit long-range electrostatics. PET-MAD's energies favour large dipoles more than r²SCAN's do, so it probably exaggerates differences between layers. The slab's free faces can set its gap. The melt's height is fixed by an assumed volume for each oxide, which the added thickness mostly repeats.", "note": "This is one small glass. Its step scatters from glass to glass by 0.6 to 1.2 V, depending on the layer, so only the mean of many is a prediction. A state's shares are as the DFT code divides it among the atoms, and another division would give other shares.", "zero_of_the_shifts": "The blank only adds HfO₂ to HfO₂, which should shift nothing, yet its vacuum step lies 0.26 ± 0.05 V from that of the stack with no layer, for an unknown cause. So the zero of these shifts is unsure by about that much, and those from the blank were mostly more negative than the measured ones.", "threshold_shift_of_all_cells_V": {"mean": -0.697, "standard_error": 0.067, "cells": 126, "mean_from_the_stack_with_no_layer": -0.439}, "r2SCAN": {"vacuum_step_hafnia_less_silica_eV": -0.762, "slab_gap_eV": 3.281, "highest_filled_state_shares": {"O": 0.95, "Si": 0.0, "Hf": 0.04, "Te": 0.0, "Zr": 0.0}, "lowest_empty_state_shares": {"O": 0.44, "Si": 0.01, "Hf": 0.02, "Te": 0.53, "Zr": 0.01}, "threshold_shift_V": -1.237, "largest_force_left_eV_per_angstrom": 0.079, "dopants": {"Te": {"effective_coordination_number": 3.26, "oxygen_bond_angstrom": 1.917, "share_of_its_oxygens_on_Si": 0.22, "share_of_its_oxygens_on_Hf": 0.44}, "Zr": {"effective_coordination_number": 4.93, "oxygen_bond_angstrom": 2.027, "share_of_its_oxygens_on_Si": 0.1, "share_of_its_oxygens_on_Hf": 0.6}}, "Si_O_Si_bridges": 43, "oxygens_on_one_Si": 10, "O_O_bonds": 0}, "HSE06_on_that_structure": {"vacuum_step_hafnia_less_silica_eV": -0.828, "slab_gap_eV": 4.34}, "structure_from_the_learned_potentials": {"cell_angstrom": [10.5, 10.5, 30.0], "elements": "O O O O Si O O Si O O O Si O O Si O O Si O O O O O O O O O O Si O Si O Si O O Si O Si O O O O Si O Si O O Si O O Si Si Si O O Si O O O O O Si Si O Si Si O Si Si Si O O O O O O O O O O O Hf Hf O Hf Hf O O O O O O O O O O O O O Hf O Hf O Hf O O O Hf O O O O Hf O O O O O Hf O Hf O Hf Hf Hf Hf Hf Hf Hf Hf O O O Hf Hf O O Hf O O O Hf O Hf O O O O O Te O O O O O Te O O O Te O O O Te Te Zr Zr Te", "tags": "101111010100111100110011010010011000100010010101010101110000000101001001112111112221212111222121222222121211122211112212112111112122122222221112111111111111111111111111", "positions_angstrom": [[1.082, 1.888, 9.991], [8.316, 8.392, 5.539], [5.164, 3.658, 11.874], [4.252, 6.272, 12.937], [1.555, 2.3, 11.487], [6.862, 1.326, 18.578], [6.318, 6.711, 5.36], [4.132, 3.6, 10.602], [1.421, 1.264, 5.614], [6.349, 0.763, 10.452], [6.534, 1.057, 6.039], [5.37, 5.598, 6.052], [4.024, 10.019, 10.247], [4.192, 4.962, 9.679], [7.683, 8.592, 11.578], [0.218, 2.899, 12.185], [9.181, 1.003, 5.68], [1.27, 0.757, 8.911], [7.787, 10.073, 12.288], [8.224, 2.16, 11.798], [0.269, 9.429, 5.815], [5.67, 9.144, 5.847], [6.267, 7.886, 11.836], [3.286, 7.518, 9.246], [2.613, 5.385, 7.655], [0.586, 6.216, 12.086], [7.86, 4.992, 8.216], [8.038, 2.604, 7.397], [5.493, 2.997, 13.354], [3.978, 0.631, 5.815], [2.709, 4.539, 6.271], [8.869, 4.805, 12.237], [2.86, 8.911, 10.056], [3.137, 3.019, 6.568], [5.168, 0.045, 8.112], [8.206, 8.943, 8.439], [8.827, 7.589, 12.253], [0.126, 0.5, 6.198], [1.202, 4.577, 5.678], [2.591, 0.856, 7.984], [2.643, 3.514, 11.315], [9.595, 8.329, 7.86], [6.825, 8.054, 6.121], [7.156, 6.815, 20.481], [2.78, 1.459, 6.483], [4.368, 2.217, 9.734], [8.992, 4.563, 5.877], [9.531, 6.222, 11.699], [10.44, 6.802, 5.886], [6.061, 1.493, 13.025], [10.389, 5.257, 6.359], [3.248, 0.16, 19.913], [3.793, 6.082, 8.496], [2.166, 0.991, 12.203], [9.384, 3.624, 9.975], [7.1, 0.989, 11.88], [3.939, 5.173, 5.383], [8.042, 10.459, 7.873], [7.034, 8.044, 7.75], [0.086, 0.824, 7.81], [4.993, 6.322, 7.452], [9.786, 8.22, 6.245], [7.77, 4.099, 6.867], [8.09, 8.86, 10.027], [9.235, 4.966, 9.086], [4.965, 0.675, 9.606], [6.305, 4.276, 6.208], [5.329, 0.082, 6.489], [9.27, 3.358, 11.577], [7.97, 1.132, 6.762], [10.423, 5.112, 7.994], [1.522, 9.735, 9.55], [1.727, 5.083, 18.727], [9.594, 5.35, 19.033], [5.719, 7.071, 24.586], [9.906, 7.122, 20.961], [4.565, 3.457, 20.891], [4.311, 5.309, 19.096], [4.529, 10.365, 20.945], [1.936, 0.385, 20.859], [8.481, 1.82, 22.823], [1.761, 8.817, 24.212], [4.348, 0.068, 23.113], [3.205, 10.254, 14.174], [9.595, 3.57, 23.113], [3.504, 7.245, 19.146], [5.76, 5.315, 22.63], [9.439, 1.911, 19.194], [5.5, 2.871, 16.664], [7.508, 8.87, 19.121], [8.161, 7.066, 24.638], [2.909, 0.068, 24.637], [3.232, 5.318, 22.824], [7.035, 3.428, 20.448], [0.468, 7.07, 24.584], [3.065, 7.053, 17.186], [5.719, 3.567, 24.588], [0.511, 8.816, 22.627], [2.909, 3.567, 24.64], [1.761, 5.317, 24.212], [8.16, 0.067, 24.636], [7.013, 8.817, 24.213], [2.614, 9.312, 19.221], [1.762, 1.816, 24.212], [5.044, 0.16, 16.051], [0.509, 5.318, 22.626], [1.872, 7.125, 20.427], [0.874, 8.93, 20.535], [4.657, 7.044, 20.998], [3.232, 1.819, 22.824], [8.483, 8.817, 22.823], [8.481, 5.319, 22.822], [6.682, 4.659, 16.254], [9.793, 3.689, 20.943], [8.276, 7.475, 17.127], [10.058, 8.886, 19.046], [8.16, 3.569, 24.64], [5.759, 1.81, 22.63], [5.84, 5.222, 20.368], [0.509, 1.809, 22.628], [3.043, 3.519, 19.298], [7.091, 0.152, 20.796], [7.012, 1.816, 24.214], [6.066, 8.675, 20.501], [2.012, 5.532, 16.731], [0.627, 5.374, 20.479], [0.548, 1.998, 20.484], [8.476, 3.683, 19.068], [4.346, 3.569, 23.116], [5.848, 1.711, 20.441], [2.909, 7.067, 24.638], [5.76, 8.816, 22.63], [9.931, 0.073, 20.97], [9.598, 0.069, 23.111], [7.012, 5.318, 24.214], [3.232, 8.818, 22.823], [0.469, 3.57, 24.582], [4.347, 7.07, 23.113], [5.719, 0.069, 24.586], [0.468, 0.068, 24.584], [0.233, 6.415, 16.65], [8.631, 0.015, 19.337], [3.099, 3.767, 16.975], [9.598, 7.068, 23.111], [1.63, 2.17, 18.858], [5.474, 8.559, 14.238], [1.844, 3.704, 20.888], [5.575, 6.151, 15.515], [6.462, 3.85, 14.286], [5.937, 6.735, 13.608], [8.774, 0.168, 17.225], [8.401, 5.37, 15.425], [4.062, 2.809, 14.204], [1.993, 5.18, 14.732], [6.936, 4.995, 18.351], [3.835, 2.24, 16.03], [8.159, 3.091, 17.003], [4.991, 8.485, 18.879], [2.503, 8.51, 11.647], [1.743, 9.675, 13.053], [4.038, 1.459, 19.225], [9.297, 6.227, 10.091], [1.981, 7.984, 14.126], [9.276, 7.004, 15.655], [7.401, 1.324, 16.706], [8.702, 7.239, 19.164], [2.242, 6.261, 13.193], [4.161, 9.119, 15.524]]}, "structure_after_r2SCAN": {"cell_angstrom": [10.5, 10.5, 30.0], "elements": "O O O O Si O O Si O O O Si O O Si O O Si O O O O O O O O O O Si O Si O Si O O Si O Si O O O O Si O Si O O Si O O Si Si Si O O Si O O O O O Si Si O Si Si O Si Si Si O O O O O O O O O O O Hf Hf O Hf Hf O O O O O O O O O O O O O Hf O Hf O Hf O O O Hf O O O O Hf O O O O O Hf O Hf O Hf Hf Hf Hf Hf Hf Hf Hf O O O Hf Hf O O Hf O O O Hf O Hf O O O O O Te O O O O O Te O O O Te O O O Te Te Zr Zr Te", "tags": "101111010100111100110011010010011000100010010101010101110000000101001001112111112221212111222121222222121211122211112212112111112122122222221112111111111111111111111111", "positions_angstrom": [[1.068, 1.874, 9.996], [8.316, 8.392, 5.539], [5.171, 3.654, 11.763], [4.228, 6.365, 12.665], [1.555, 2.295, 11.488], [6.741, 1.385, 18.175], [6.318, 6.711, 5.36], [4.107, 3.586, 10.538], [1.421, 1.264, 5.614], [6.367, 0.767, 10.407], [6.534, 1.057, 6.039], [5.37, 5.598, 6.052], [4.022, 10.019, 10.242], [4.192, 4.952, 9.641], [7.698, 8.633, 11.538], [0.216, 2.889, 12.188], [9.181, 1.003, 5.68], [1.27, 0.757, 8.911], [7.802, 10.098, 12.271], [8.208, 2.19, 11.789], [0.269, 9.429, 5.815], [5.67, 9.144, 5.847], [6.261, 7.951, 11.684], [3.278, 7.516, 9.243], [2.613, 5.385, 7.655], [0.573, 6.275, 11.884], [7.86, 4.992, 8.216], [8.038, 2.604, 7.397], [5.438, 2.973, 13.231], [3.978, 0.631, 5.815], [2.709, 4.539, 6.271], [8.891, 4.83, 12.214], [2.853, 8.916, 10.05], [3.137, 3.019, 6.568], [5.168, 0.045, 8.112], [8.206, 8.943, 8.439], [8.801, 7.6, 12.228], [0.126, 0.5, 6.198], [1.202, 4.577, 5.678], [2.591, 0.856, 7.984], [2.631, 3.512, 11.263], [9.595, 8.329, 7.86], [6.825, 8.054, 6.121], [6.966, 6.891, 20.139], [2.78, 1.459, 6.483], [4.348, 2.202, 9.683], [8.992, 4.563, 5.877], [9.5, 6.247, 11.63], [10.44, 6.802, 5.886], [6.004, 1.464, 12.942], [10.389, 5.257, 6.359], [3.067, 0.212, 19.502], [3.793, 6.082, 8.496], [2.182, 0.999, 12.204], [9.411, 3.637, 9.978], [7.1, 1.002, 11.842], [3.939, 5.173, 5.383], [8.042, 10.459, 7.873], [7.034, 8.044, 7.75], [0.086, 0.824, 7.81], [4.993, 6.322, 7.452], [9.786, 8.22, 6.245], [7.77, 4.099, 6.867], [8.162, 8.917, 10.02], [9.235, 4.966, 9.086], [4.961, 0.672, 9.598], [6.305, 4.276, 6.208], [5.329, 0.082, 6.489], [9.28, 3.371, 11.58], [7.97, 1.132, 6.762], [10.423, 5.112, 7.994], [1.519, 9.732, 9.531], [1.565, 5.112, 18.367], [9.449, 5.406, 18.657], [5.536, 7.126, 24.184], [9.726, 7.186, 20.564], [4.39, 3.505, 20.496], [4.149, 5.352, 18.714], [4.346, 10.405, 20.531], [1.776, 0.42, 20.482], [8.299, 1.874, 22.422], [1.579, 8.871, 23.811], [4.165, 0.123, 22.711], [3.255, 10.181, 14.144], [9.412, 3.624, 22.711], [3.324, 7.286, 18.764], [5.577, 5.369, 22.228], [9.296, 1.952, 18.814], [5.366, 2.98, 16.479], [7.332, 8.923, 18.744], [7.978, 7.12, 24.237], [2.726, 0.122, 24.235], [3.05, 5.373, 22.423], [6.855, 3.472, 20.072], [0.285, 7.124, 24.183], [2.88, 7.062, 16.816], [5.536, 3.622, 24.186], [0.328, 8.87, 22.226], [2.726, 3.622, 24.238], [1.578, 5.372, 23.81], [7.977, 0.122, 24.235], [6.831, 8.871, 23.812], [2.432, 9.365, 18.808], [1.579, 1.87, 23.811], [5.142, 0.158, 15.924], [0.327, 5.373, 22.224], [1.689, 7.178, 20.034], [0.689, 8.978, 20.138], [4.466, 7.115, 20.588], [3.049, 1.874, 22.422], [8.301, 8.872, 22.422], [8.298, 5.373, 22.421], [6.583, 4.75, 16.005], [9.614, 3.739, 20.546], [8.113, 7.546, 16.772], [9.88, 8.92, 18.642], [7.977, 3.624, 24.238], [5.577, 1.864, 22.229], [5.671, 5.282, 19.996], [0.326, 1.863, 22.227], [2.873, 3.563, 18.956], [6.916, 0.21, 20.394], [6.829, 1.87, 23.813], [5.871, 8.747, 20.096], [1.837, 5.542, 16.378], [0.458, 5.434, 20.097], [0.387, 2.025, 20.103], [8.347, 3.729, 18.754], [4.164, 3.623, 22.715], [5.691, 1.76, 20.044], [2.726, 7.122, 24.236], [5.577, 8.87, 22.228], [9.757, 0.114, 20.564], [9.415, 0.123, 22.709], [6.829, 5.372, 23.813], [3.049, 8.872, 22.421], [0.286, 3.624, 24.18], [4.164, 7.124, 22.712], [5.536, 0.123, 24.184], [0.285, 0.122, 24.183], [0.057, 6.41, 16.297], [8.468, 0.055, 18.923], [2.912, 3.753, 16.654], [9.415, 7.123, 22.709], [1.493, 2.175, 18.493], [5.543, 8.571, 14.099], [1.66, 3.742, 20.519], [5.406, 6.164, 15.244], [6.426, 3.82, 14.132], [5.891, 6.764, 13.382], [8.624, 0.238, 16.812], [8.241, 5.515, 15.069], [3.993, 2.815, 14.034], [1.941, 5.138, 14.408], [6.822, 5.121, 18.06], [3.756, 2.252, 15.851], [8.064, 3.2, 16.688], [4.816, 8.524, 18.438], [2.48, 8.549, 11.638], [1.748, 9.686, 13.083], [3.888, 1.501, 18.812], [9.193, 6.256, 10.042], [1.887, 7.962, 14.057], [9.15, 7.113, 15.329], [7.295, 1.444, 16.323], [8.494, 7.269, 18.812], [2.231, 6.331, 12.976], [4.304, 9.084, 15.471]]}, "run_times": ["melt and quench of 2 cells with the learned potential PET-MAD, 64 runs (168 atoms): 2,189 to 7,628 s each on 4 vCPUs (AMD EPYC, Intel Xeon).", "r²SCAN relaxation, 128 runs (168 atoms): 124 to 956 s each on 16 vCPUs (AMD EPYC, Intel Xeon).", "HSE06 single point, 3 runs (168 atoms): 392 to 545 s each on 16 vCPUs (AMD EPYC)."]}